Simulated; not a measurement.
{"formula": "ScRhZn4", "space_group": "F-43m", "property": "surface energy and band edges", "of": {"face": "(1 0 0)", "termination": "half a plane of Rh, with 2 Zn at 0.88 Å beneath it as cut"}, "method": {"name": "r²SCAN on a slab, with HSE06 for the band edges that are marked so", "program": "dft", "known_error": "In our tests on ten faces, ionisation energies were on average 0.4 eV off in HSE06 and 0.8 in r²SCAN, and up to 1.1 and 1.7 too low (MgO), and seven faces' affinities 0.3 and 0.4 eV off on average, and up to 0.9 and 1.2; the surface energy is untested."}, "notes": ["The band edges given are the crystal's own.", "The surface stress is rough: in our test on one face of a metal, it went from 0.8 to 1.9 N/m with the mesh and the thickness.", "The cut leaves half of one plane on each side, and a face that ends in a whole plane can have very different values.", "The cut breaks 24.4 Rh–Zn (2.90 Å), 16.3 Sc–Zn (2.91 Å), 16.3 Zn–Zn (2.49 Å) and 8.1 Sc–Rh (3.03 Å) bonds per nm², for the two new faces together.", "The slab is bare and stoichiometric. A learned potential (PET-OMat) chose its cut and starting positions, from which r²SCAN relaxed it, with its middle held. A reconstruction may have been missed.", "The remaining notes are on the crystal's structure and ground state.", "In an intermetallic compound, boride, carbide or silicide of a transition metal, the gap in r²SCAN can be too wide as well as too narrow."], "caution": "Some of these results are doubtful; see the notes after them.", "values": {"surface_energy_J_per_m2": 1.74, "ionisation_energy_eV": 4.31, "electron_affinity_eV": 3.83, "ionisation_energy_hse06_eV": 4.28, "electron_affinity_hse06_eV": 3.73, "work_function_eV": 4.6, "gap_at_face_eV": 0.0, "tensile_surface_stress_averaged_over_directions_N_per_m": 1.7, "outer_atoms_move_out_from_slab_middle_A": {"Rh": -0.5}}, "structure": {"cell": {"a": 7.007}, "sites": [["Sc", "4a", 0, 0, 0], ["Rh", "4c", 0.25, 0.25, 0.25], ["Zn", "16e", 0.6243, 0.6243, 0.6243]], "relaxed_in": "r²SCAN", "starting_structure": "a calculated one from the Alexandria database", "slab": {"atoms": 72, "thickness_A": 21.0, "surface_cell": {"a": 7.01, "b": 7.01, "gamma": 90.0}}}, "ground_state": {"method": "r²SCAN", "program": "dft", "energy_above_hull_meV_per_atom": 0, "magnetic_order": "none"}, "notes_on_the_results": {"notes": ["The face has states of its own at the Fermi level. Moments or a larger reconstruction could open a gap and lower the energy.", "In the slab's middle the Fermi level lies 0.3 eV under the crystal's gap. In a thick crystal, charge would pass between the face and the inside and bend the bands, so the ionisation energy and the affinity may be too low by about as much.", "The band edges in HSE06 rest on its gap for the crystal, of 0.55 eV. In our tests on eight semiconductors of Ru or Ir, HSE06's gaps were 0.3 eV wider than measured on average, and r²SCAN's were the nearer in six.", "HSE06 was run on a mesh that is coarse for a slab with no gap, so its band edges are less sure.", "Another cut of this face gives 1.84 J/m², as the mean of its two sides."]}, "run_times": {"this_property": ["The learned potential PET-OMat, first guess at the structure, which DFT may not use (6 atoms): 11 s on 4 vCPUs (AMD EPYC).", "The learned potential PET-OMat, screening and relaxations of candidate slabs, 3 runs (at most 128 atoms): from 32 s (1 face) to 3.8 min (7 faces) on 16 vCPUs, summing to 4.9 min.", "r²SCAN single point, 19 runs: from 26 s (36 atoms, 36 k-points, cell with vacuum) to 9.2 min (96 atoms, 48 k-points, cell with vacuum) on 16 vCPUs (Intel Xeon), summing to 34 min.", "r²SCAN single point, 10 runs: from 13 s (6 atoms, 324 k-points) to 3.0 min (6 atoms, 2,376 k-points) on 4 vCPUs (Intel Xeon), summing to 9.7 min.", "r²SCAN relaxation in a fixed cell, 15 runs (cell with vacuum): from 16 s (24 atoms, 25 k-points, 6 steps) to 5.6 min (96 atoms, 24 k-points, 5 steps) on 16 vCPUs (Intel Xeon), summing to 23 min.", "HSE06 single point with band energies (6 atoms, 6×6×6 k-mesh, bands at 2 k-points): 24 s on 16 vCPUs (AMD EPYC).", "r²SCAN single point with band energies (6 atoms, 6×6×6 k-mesh, bands at 1 k-point): 5 s on 4 vCPUs (Intel Xeon).", "HSE06 single point, 5 runs (cell with vacuum): from 81 s (24 atoms, 25 k-points) to 6.2 min (60 atoms, 9 k-points) on 16 vCPUs (Intel Xeon), summing to 15 min.", "Together these used 21 vCPU-hours.", "These runs were for 5 cuts of its faces together."]}}